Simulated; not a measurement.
{"material": "amorphous SiO₂/largely crystalline HfO₂ with an oxide layer of 50% Hg and 50% La", "family": "dipole layers between amorphous silica and largely crystalline hafnia", "design": {"dopant": "La", "codopant": "Hg", "share": 50}, "added_cations_1e14_per_cm2": {"Hg": 3.63, "La": 3.63}, "method": "Learned potentials made this structure. NEP89 quenched the two films, and PET-MAD relaxed them, and then, with every mass set to 25 u, melted the middle of the stack at 5000 K, held it at 3200 K for 4.5 ps, cooled it to 1400 K in 9 ps and then to 100 K, and relaxed it. r²SCAN at 500 eV (PAW, Γ point, dipole correction) then relaxed it for up to 12 steps, towards 0.12 eV/Å. Atoms tagged 0 stayed where the potentials put them, and those tagged 2 moved as one body. The undoped stacks' and crystalline oxides' values were calculated beforehand in the DFT code, with the same PAW files. A threshold shift is the vacuum step of a blank, which is the same stack with a layer of HfO₂, less this stack's.", "check_against_measurements": "This method missed its check: for six elements, differences between mean shifts were 0.32 V off, where 0.25 was allowed and predicting no change gives 0.44. That supports a large change's direction, and not its size. The other quantities are unchecked. No measured shift was compared for Hg.", "limits": "There is no silicon channel, gate metal or fixed charge, and the layer was put at the interface by hand. The potentials have no explicit long-range electrostatics. PET-MAD's energies favour large dipoles more than r²SCAN's do, so it probably exaggerates differences between layers. The slab's free faces can set its gap. The melt's height is fixed by an assumed volume for each oxide, which the added thickness mostly repeats.", "note": "This is one small glass. Its step scatters from glass to glass by 0.6 to 1.2 V, depending on the layer, so only the mean of many is a prediction. A state's shares are as the DFT code divides it among the atoms, and another division would give other shares.", "zero_of_the_shifts": "The blank only adds HfO₂ to HfO₂, which should shift nothing, yet its vacuum step lies 0.26 ± 0.05 V from that of the stack with no layer, for an unknown cause. So the zero of these shifts is unsure by about that much, and those from the blank were mostly more negative than the measured ones.", "r2SCAN": {"vacuum_step_hafnia_less_silica_eV": -1.173, "slab_gap_eV": 2.005, "highest_filled_state_shares": {"Si": 0.0, "O": 0.94, "Hf": 0.05, "Hg": 0.01, "La": 0.0}, "lowest_empty_state_shares": {"Si": 0.0, "O": 0.93, "Hf": 0.04, "Hg": 0.0, "La": 0.02}, "threshold_shift_V": -0.621, "largest_force_left_eV_per_angstrom": 3.082, "dopants": {"Hg": {"effective_coordination_number": 1.97, "oxygen_bond_angstrom": 2.141, "share_of_its_oxygens_on_Si": 0.75, "share_of_its_oxygens_on_Hf": 0.38}, "La": {"effective_coordination_number": 4.78, "oxygen_bond_angstrom": 2.375, "share_of_its_oxygens_on_Si": 0.41, "share_of_its_oxygens_on_Hf": 0.65}}, "Si_O_Si_bridges": 40, "oxygens_on_one_Si": 16, "O_O_bonds": 0}, "structure_from_the_learned_potentials": {"cell_angstrom": [10.5, 10.5, 29.0], "elements": "Si O O Si O O Si O O O O O O O O O O O Si Si O Si O O O O Si Si O O Si O O Si Si O Si O Si Si O O O O Si Si O O O O O O O Si Si O O O Si Si Si O O Si O O O Si O O O Si O O O O Hf O O O O Hf O O O O Hf O O O O O O Hf O Hf O O Hf O O O O Hf Hf Hf Hf Hf O Hf Hf Hf Hf O Hf Hf Hf O Hf O O O O Hf O Hf O O O O O O O O O O Hf O O Hf O Hf O O Hg O O Hg O Hg La O La O O La O O Hg La O O", "tags": "001001101000110110010000100110111011001001111000011011011100100101110101111211211112112222121222212212221121211121221122111221112212122211222112111111111111111111", "positions_angstrom": [[9.808, 4.388, 5.955], [6.827, 3.411, 7.749], [6.836, 4.777, 9.93], [0.954, 9.727, 6.402], [6.502, 7.398, 5.406], [4.751, 6.569, 9.946], [2.94, 4.48, 9.141], [2.878, 5.903, 8.311], [8.123, 7.279, 9.788], [0.759, 0.532, 5.417], [5.803, 4.938, 5.958], [9.678, 7.114, 7.41], [4.609, 6.317, 18.788], [2.616, 1.228, 11.842], [9.866, 4.404, 7.57], [3.389, 8.495, 9.259], [9.915, 4.302, 13.478], [4.779, 7.23, 7.244], [6.358, 0.833, 6.39], [4.783, 9.059, 16.748], [8.28, 4.0, 5.561], [10.03, 7.358, 5.847], [0.396, 3.266, 5.462], [7.738, 0.859, 7.289], [6.091, 2.251, 9.946], [0.888, 8.255, 5.721], [6.811, 3.658, 6.152], [8.116, 5.719, 10.401], [1.641, 9.622, 10.627], [4.859, 0.7, 7.107], [10.271, 4.127, 9.096], [2.667, 7.131, 11.442], [0.827, 1.483, 9.969], [3.263, 0.778, 7.541], [5.967, 3.604, 9.106], [3.223, 4.661, 10.751], [3.914, 7.117, 8.587], [10.159, 9.804, 7.424], [3.319, 0.189, 12.974], [6.037, 6.415, 6.602], [4.265, 3.652, 8.568], [7.484, 3.229, 12.812], [2.207, 10.453, 14.119], [1.404, 3.941, 9.082], [3.947, 6.027, 11.292], [0.844, 1.93, 6.267], [7.196, 6.24, 7.76], [6.655, 10.052, 5.409], [10.175, 5.834, 5.281], [9.774, 1.372, 12.092], [9.654, 5.386, 9.906], [2.39, 1.992, 6.83], [8.15, 5.717, 12.017], [2.102, 0.679, 10.382], [7.415, 8.677, 5.804], [5.678, 10.245, 16.087], [9.415, 2.986, 9.871], [3.192, 0.857, 9.18], [9.21, 0.554, 7.936], [8.287, 7.394, 8.179], [9.798, 1.543, 10.509], [6.299, 2.237, 5.546], [8.869, 8.301, 5.159], [2.898, 8.623, 10.838], [10.222, 1.77, 7.467], [0.129, 0.792, 15.756], [4.675, 0.98, 13.426], [2.806, 2.873, 17.07], [7.6, 8.695, 7.446], [9.012, 0.461, 9.547], [2.43, 9.941, 7.07], [8.301, 4.575, 13.217], [6.258, 5.133, 20.288], [3.683, 1.545, 17.534], [9.86, 5.779, 15.911], [6.277, 9.04, 23.829], [1.191, 9.362, 19.574], [6.254, 3.766, 16.121], [2.779, 9.043, 23.831], [3.294, 2.699, 19.861], [9.389, 2.955, 16.285], [1.346, 9.723, 16.126], [5.812, 2.62, 19.363], [4.524, 6.638, 21.827], [3.676, 4.205, 17.537], [9.296, 7.687, 19.297], [4.522, 2.64, 23.403], [9.776, 6.601, 23.788], [1.026, 9.362, 22.018], [2.776, 3.788, 23.841], [7.952, 6.285, 17.549], [6.273, 1.347, 23.774], [8.291, 0.996, 18.348], [2.776, 10.477, 22.298], [1.018, 1.392, 21.818], [6.278, 10.478, 22.301], [4.522, 1.387, 21.817], [0.981, 8.339, 17.783], [9.777, 10.482, 22.304], [9.777, 9.045, 23.836], [9.687, 5.172, 20.291], [4.527, 9.36, 22.012], [8.026, 1.391, 21.822], [4.528, 7.894, 23.408], [10.194, 1.724, 17.69], [7.832, 2.351, 19.71], [1.023, 2.64, 23.408], [0.851, 4.253, 19.557], [6.271, 3.788, 23.831], [8.194, 4.531, 16.485], [7.959, 6.054, 19.567], [4.482, 4.284, 19.492], [8.029, 7.894, 23.408], [7.95, 4.014, 18.564], [6.274, 5.228, 22.307], [2.774, 5.229, 22.313], [4.681, 7.883, 19.904], [2.625, 6.039, 15.222], [1.026, 7.896, 23.413], [9.774, 1.349, 23.779], [5.223, 7.582, 16.218], [2.669, 7.962, 19.754], [4.792, 9.295, 18.394], [9.776, 5.231, 22.314], [8.029, 6.64, 21.826], [9.763, 7.31, 17.257], [9.796, 10.096, 20.19], [6.4, 0.138, 20.169], [8.027, 4.114, 22.021], [8.03, 9.363, 22.016], [2.658, 5.088, 20.182], [2.776, 6.601, 23.784], [0.176, 8.261, 15.416], [2.772, 1.346, 23.769], [1.025, 4.115, 22.026], [6.279, 6.598, 23.779], [8.066, 9.405, 19.29], [0.617, 5.687, 18.212], [4.521, 4.111, 22.016], [8.024, 2.642, 23.408], [9.773, 3.791, 23.84], [4.362, 1.113, 19.476], [2.784, 10.49, 20.207], [1.022, 6.642, 21.83], [8.097, 10.058, 15.52], [1.364, 3.001, 17.893], [6.762, 7.878, 19.781], [5.434, 1.796, 11.738], [1.04, 0.219, 18.026], [7.895, 1.356, 13.704], [0.719, 6.306, 14.203], [3.191, 9.071, 16.389], [0.652, 2.223, 14.111], [7.609, 5.25, 14.539], [4.694, 5.84, 12.671], [5.043, 5.65, 14.96], [9.954, 2.622, 19.545], [2.424, 2.861, 15.498], [5.781, 1.804, 16.184], [2.653, 6.597, 17.56], [3.777, 9.417, 11.983], [8.506, 9.012, 17.302]]}, "structure_after_r2SCAN": {"cell_angstrom": [10.5, 10.5, 29.0], "elements": "Si O O Si O O Si O O O O O O O O O O O Si Si O Si O O O O Si Si O O Si O O Si Si O Si O Si Si O O O O Si Si O O O O O O O Si Si O O O Si Si Si O O Si O O O Si O O O Si O O O O Hf O O O O Hf O O O O Hf O O O O O O Hf O Hf O O Hf O O O O Hf Hf Hf Hf Hf O Hf Hf Hf Hf O Hf Hf Hf O Hf O O O O Hf O Hf O O O O O O O O O O Hf O O Hf O Hf O O Hg O O Hg O Hg La O La O O La O O Hg La O O", "tags": "001001101000110110010000100110111011001001111000011011011100100101110101111211211112112222121222212212221121211121221122111221112212122211222112111111111111111111", "positions_angstrom": [[9.808, 4.388, 5.955], [6.827, 3.411, 7.749], [6.83, 4.781, 9.935], [0.954, 9.727, 6.402], [6.502, 7.398, 5.406], [4.781, 6.593, 9.911], [2.937, 4.473, 9.12], [2.878, 5.903, 8.311], [8.124, 7.295, 9.783], [0.759, 0.532, 5.417], [5.803, 4.938, 5.958], [9.678, 7.114, 7.41], [4.525, 6.036, 18.245], [2.559, 1.166, 11.833], [9.866, 4.404, 7.57], [3.352, 8.482, 9.213], [10.217, 4.314, 13.087], [4.779, 7.23, 7.244], [6.358, 0.833, 6.39], [4.722, 8.912, 16.399], [8.28, 4.0, 5.561], [10.03, 7.358, 5.847], [0.396, 3.266, 5.462], [7.738, 0.859, 7.289], [6.113, 2.241, 9.9], [0.888, 8.255, 5.721], [6.811, 3.658, 6.152], [8.111, 5.737, 10.364], [1.636, 9.571, 10.644], [4.859, 0.7, 7.107], [10.282, 4.136, 9.081], [2.706, 7.132, 11.459], [0.828, 1.416, 9.879], [3.263, 0.778, 7.541], [5.97, 3.615, 9.091], [3.224, 4.686, 10.734], [3.914, 7.117, 8.587], [10.159, 9.804, 7.424], [3.376, 0.117, 12.874], [6.037, 6.415, 6.602], [4.265, 3.652, 8.568], [7.648, 3.318, 12.835], [2.31, 10.117, 13.962], [1.409, 3.928, 9.096], [4.011, 6.029, 11.239], [0.844, 1.93, 6.267], [7.196, 6.24, 7.76], [6.655, 10.052, 5.409], [10.175, 5.834, 5.281], [9.783, 1.318, 11.987], [9.654, 5.386, 9.896], [2.39, 1.992, 6.83], [8.209, 5.78, 11.973], [2.09, 0.632, 10.352], [7.415, 8.677, 5.804], [5.452, 10.102, 15.622], [9.433, 2.982, 9.84], [3.21, 0.828, 9.187], [9.21, 0.554, 7.936], [8.287, 7.394, 8.179], [9.806, 1.522, 10.42], [6.299, 2.237, 5.546], [8.869, 8.301, 5.159], [2.932, 8.615, 10.792], [10.222, 1.77, 7.467], [0.076, 0.384, 15.336], [4.643, 1.013, 13.342], [2.802, 2.596, 16.574], [7.6, 8.695, 7.446], [8.986, 0.435, 9.531], [2.43, 9.941, 7.07], [8.585, 4.597, 13.069], [6.191, 4.93, 19.751], [3.651, 1.28, 17.093], [10.346, 5.156, 15.905], [6.274, 8.792, 23.282], [1.184, 9.088, 19.105], [6.351, 3.603, 15.598], [2.776, 8.795, 23.284], [3.092, 2.473, 19.266], [9.367, 2.524, 15.813], [1.326, 9.363, 15.681], [5.707, 2.351, 18.911], [4.52, 6.389, 21.279], [3.671, 3.926, 17.032], [9.215, 7.399, 18.778], [4.519, 2.392, 22.856], [9.772, 6.353, 23.24], [1.022, 9.114, 21.47], [2.772, 3.54, 23.293], [7.927, 5.968, 17.063], [6.27, 1.099, 23.226], [8.228, 0.695, 17.836], [2.773, 10.229, 21.75], [1.015, 1.144, 21.271], [6.274, 10.23, 21.754], [4.518, 1.139, 21.27], [0.82, 7.991, 17.366], [9.774, 10.233, 21.756], [9.774, 8.797, 23.288], [9.831, 4.873, 19.704], [4.523, 9.112, 21.464], [8.023, 1.143, 21.274], [4.524, 7.646, 22.86], [10.15, 1.274, 17.213], [7.736, 1.98, 19.254], [1.02, 2.391, 22.86], [0.864, 3.568, 19.158], [6.267, 3.54, 23.283], [8.182, 4.032, 16.314], [7.956, 5.754, 19.079], [4.437, 4.013, 18.979], [8.025, 7.646, 22.861], [7.9, 3.71, 18.236], [6.271, 4.98, 21.759], [2.771, 4.981, 21.766], [4.672, 7.58, 19.409], [2.841, 5.865, 14.836], [1.023, 7.648, 22.865], [9.77, 1.101, 23.231], [5.401, 7.521, 15.917], [2.655, 7.695, 19.205], [4.791, 9.206, 18.044], [9.772, 4.983, 21.767], [8.026, 6.392, 21.278], [9.58, 7.123, 16.76], [9.77, 9.81, 19.631], [6.434, -0.055, 19.645], [8.023, 3.866, 21.473], [8.027, 9.114, 21.468], [2.558, 4.823, 19.589], [2.773, 6.352, 23.237], [0.162, 7.844, 14.932], [2.768, 1.098, 23.221], [1.022, 3.867, 21.478], [6.276, 6.35, 23.231], [8.004, 9.133, 18.778], [0.195, 5.196, 17.605], [4.518, 3.863, 21.468], [8.021, 2.394, 22.86], [9.77, 3.542, 23.293], [4.342, 0.782, 18.973], [2.766, 10.237, 19.697], [1.018, 6.394, 21.283], [7.84, 9.724, 14.943], [1.293, 2.699, 17.294], [6.711, 7.602, 19.24], [5.437, 1.808, 11.674], [1.101, -0.105, 17.552], [7.811, 1.269, 13.464], [1.109, 6.143, 13.63], [3.115, 8.654, 16.193], [0.619, 2.046, 13.822], [8.254, 5.382, 14.527], [4.808, 5.836, 12.57], [5.33, 5.604, 14.77], [9.983, 2.18, 19.103], [2.51, 2.59, 15.004], [5.634, 1.658, 15.687], [2.494, 6.25, 17.18], [3.897, 9.422, 11.838], [8.347, 8.73, 16.774]]}, "run_times": ["melt and quench of 2 cells with the learned potential PET-MAD, 64 runs (162 atoms): 2,483 to 5,645 s each on 4 vCPUs (AMD EPYC, Intel Xeon).", "r²SCAN relaxation, 117 runs (162 atoms): 129 to 1,489 s each on 16 vCPUs (AMD EPYC, Intel Xeon).", "HSE06 single point, 3 runs (162 atoms): 426 to 849 s each on 16 vCPUs (AMD EPYC, Intel Xeon)."]}